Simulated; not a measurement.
{"what": "The passage of one Nb atom through monolayer 1H-MoS₂ with a vacancy of one Mo and three of its S neighbours (cut from the upper face).", "series": ["Metals through monolayer 1H-MoS₂ with a vacancy of one Mo and three of its S neighbours (cut from the upper face) (the metal changes)", "Nb through openings in monolayer 1H-MoS₂ (the opening changes)"], "method": "Plane-wave PAW DFT in our DFT code, with a smooth cutoff about 450 eV, Gaussian smearing of 0.01 eV, a dipole correction and a search for lower electronic states at each minimum and top. Structures, and every value that names no other method, are from r²SCAN+rVV10 on Γ alone, at its own lattice constant. The values of HSE06+rVV10, rev-vdW-DF2, RPBE are single points at those structures, and not their own minima or saddles. HSE06's rVV10 has our DFT code's own fitted damping. RPBE has no dispersion. Each value under energies includes the change that r²SCAN+rVV10 gave on a Γ-centred 3×3 k-mesh. The periodic cell is neutral, with one guest, and the sheet free-standing, with no substrate, metal film or field. Energies are static, with no zero-point or thermal terms, and with collinear spin and no spin–orbit coupling.", "search": "The learned potential PET-MAD-S 1.6 proposed the structures: it dropped the atom on up to ten spots of each face (or of one, where they're alike) and put it at 16 random places in the sheet, all within 2.4 Å of the defect's middle. The minima and tops given here were then relaxed in r²SCAN+rVV10, with every atom free and the cell fixed, the tops by a climbing elastic band. The atom was also dropped into the widest channel, and straight over the potential's best landing, in r²SCAN+rVV10 itself. The path is the lowest over all those hops, which may be joined through copies by symmetry. Hops that looked far lower than the highest weren't climbed. No path was tried on which the atom stays behind in place of one of the sheet's, so a lower route may exist.", "lab_check": "The barriers are unchecked, as we found no measured one for a metal's passage through a known opening. Against related measurements, mostly on supported sheets or bulk crystals, r²SCAN+rVV10 missed two of our marks. Taking a top under the free atom's energy plus 0.3 eV as passable, it gave 4 of 5 reported outcomes (3 of them inferred with DFT's help), but not the only one that was blocked, Au at bilayer silica. For K on graphene it gave a binding 46% (0.46 eV) stronger, and a height just over 7% lower, than those on graphite, against marks of 25% and 7%. It met our marks on 6 bond lengths in graphene's holes (1.2% off on average; 4 are EXAFS fits of N-doped carbon powders) and on adatoms' sites and magnetism (5 of 6 right, but not Co's site).", "known_errors": "The search can miss a lower path or minimum. A second one, with other random starts and twice the effort, moved 5 of 58 random cases' barriers by over 0.1 eV: one down by 0.4 eV (53%), and four up by 8 to 14%. Another learned potential led DFT to a barrier over 0.1 eV lower in 2 of 27 (by 4 to 5%), and to such a deeper minimum in 1 of 28 (by 7% of its binding). Cells about twice as large moved 10 barriers by 0.05 eV on average (1.5% of their mean, but 45% of the smallest), and their binding energies by up to 7%, though the cases that depend most on the k-mesh weren't among them. In 4 cases VASP, on the same structures, differed by up to 0.02 eV in the barrier (at most 8%) and up to 0.13 eV in the binding energy (29% of that one).", "definitions": "A minimum counts if the guest has pulled none of the sheet's atoms from its place and lies within 3.2 Å of the defect's axis, or else only where no other was found. A landing is the lowest such one that an atom dropped from that side relaxed into, which can lie within the sheet, or at which the proposed paths stopped at over 2.1 Å from the middle on that side, if the way from there has the same top. A barrier is the path's top over that landing, so it leaves out the energy to get away again afterwards. The binding energy is the free atom's and the empty sheet's, less that of the deepest minimum that counts, which needn't lie on the path. A height is over the sheet's middle plane, as that lies about the atom. The solid metal is bcc Nb.", "empty_sheet": {"cell": "Mo26S51", "unstrained_lattice_constant_A": 3.172, "faces_are_alike": false, "widest_straight_channel_radius_to_the_nuclei_A": 1.73, "cell_moment_muB": {"r²SCAN+rVV10": 0.0, "HSE06+rVV10": 0.0, "rev-vdW-DF2": 0.0, "RPBE": 0.0}, "highest_filled_and_lowest_empty_level_from_the_upper_vacuum_eV": {"r²SCAN+rVV10": [-5.88, -4.88], "HSE06+rVV10": [-6.18, -4.74]}, "about": "This is the lowest form that was found from starts near the plain cut. One whose atoms have hopped to other sites could be lower.", "largest_move_as_the_opening_relaxed_A": 2.43, "rebuilt": "Its lowest form that was found, which is used here, has moved one S from a height of -1.6 to 0.8 Å."}, "free_atom_moment_muB": {"r²SCAN+rVV10": 5.0, "HSE06+rVV10": 5.0, "rev-vdW-DF2": 5.0, "RPBE": 5.0}, "outcome": "A trap lies on the path, out of which the atom has to climb about 1.7 eV in r²SCAN+rVV10, more than the barrier from above. On the way from below the atom meets a trap, out of which it has to climb about 0.4 eV in r²SCAN+rVV10, more than the barrier from that side. In r²SCAN+rVV10 the opening holds the atom 5.9 eV more tightly than the perfect sheet does, so getting away costs more than passing.", "energies": {"barrier_from_above_eV": {"r²SCAN+rVV10": 1.39, "HSE06+rVV10": 1.33, "rev-vdW-DF2": 1.4, "RPBE": 1.43}, "barrier_from_below_eV": {"r²SCAN+rVV10": 0.08, "HSE06+rVV10": 0.08, "rev-vdW-DF2": 0.08, "RPBE": 0.06}, "binding_energy_eV": {"r²SCAN+rVV10": 8.58, "HSE06+rVV10": 8.73, "rev-vdW-DF2": 9.07, "RPBE": 8.09}, "top_over_the_free_atom_eV": {"r²SCAN+rVV10": -6.81, "HSE06+rVV10": -7.11, "rev-vdW-DF2": -7.2, "RPBE": -6.17}, "top_over_the_deepest_minimum_eV": {"r²SCAN+rVV10": 1.76, "HSE06+rVV10": 1.62, "rev-vdW-DF2": 1.88, "RPBE": 1.92}, "deepest_minimum_over_the_solid_metal_eV": {"r²SCAN+rVV10": -1.81}, "top_over_the_solid_metal_eV": {"r²SCAN+rVV10": -0.05}, "deepest_minimum_over_an_adatom_on_the_perfect_sheet_eV": {"r²SCAN+rVV10": -5.92, "HSE06+rVV10": -6.04, "rev-vdW-DF2": -6.1, "RPBE": -5.93}, "top_over_an_adatom_on_the_perfect_sheet_eV": {"r²SCAN+rVV10": -4.16, "HSE06+rVV10": -4.42, "rev-vdW-DF2": -4.23, "RPBE": -4.02}}, "agreement": {"barrier_from_above": "The 4 functionals span 0.10 eV (7% of r²SCAN+rVV10's value), and agree on the sign.", "binding_energy": "The 4 functionals span 0.98 eV (11% of r²SCAN+rVV10's value), and agree on the sign.", "top_over_the_free_atom": "The 4 functionals span 1.03 eV (15% of r²SCAN+rVV10's value), and agree on the sign."}, "landing_from_above": {"height_A": 0.31, "nearest_neighbours_A": {"S": [2.41, 2.41, 2.42, 2.6], "Mo": [2.69, 2.69, 3.27, 3.27]}, "guest_hirshfeld_moment_muB": 0.18, "guest_bader_charge_e": 1.33, "largest_move_of_a_sheet_atom_A": 0.47, "cell_moment_muB": {"r²SCAN+rVV10": 1.0, "HSE06+rVV10": 1.0, "rev-vdW-DF2": 1.0, "RPBE": 1.0}, "highest_filled_and_lowest_empty_level_from_the_upper_vacuum_eV": {"r²SCAN+rVV10": [-5.72, -5.26], "HSE06+rVV10": [-6.07, -5.17]}}, "landing_from_below": {"height_A": -1.47, "nearest_neighbours_A": {"S": [2.36, 2.42, 2.54, 2.69], "Mo": [2.55, 2.91, 3.21]}, "guest_hirshfeld_moment_muB": 0.27, "guest_bader_charge_e": 1.31, "largest_move_of_a_sheet_atom_A": 0.45, "cell_moment_muB": {"r²SCAN+rVV10": 1.0, "HSE06+rVV10": 1.0, "rev-vdW-DF2": 1.0, "RPBE": 1.0}, "highest_filled_and_lowest_empty_level_from_the_upper_vacuum_eV": {"r²SCAN+rVV10": [-5.75, -5.19], "HSE06+rVV10": [-6.06, -5.04]}}, "deepest_minimum": {"height_A": -0.16, "nearest_neighbours_A": {"S": [2.36, 2.36, 2.39], "Mo": [3.01, 3.01, 3.14, 3.14, 3.2, 3.2]}, "guest_hirshfeld_moment_muB": 0.01, "guest_bader_charge_e": 1.29, "largest_move_of_a_sheet_atom_A": 0.71, "cell_moment_muB": {"r²SCAN+rVV10": 1.0, "HSE06+rVV10": 1.0, "rev-vdW-DF2": 1.0, "RPBE": 1.0}, "highest_filled_and_lowest_empty_level_from_the_upper_vacuum_eV": {"r²SCAN+rVV10": [-6.0, -5.7], "HSE06+rVV10": [-6.27, -5.66]}}, "top_of_the_path": {"height_A": -1.32, "nearest_neighbours_A": {"S": [2.38, 2.39, 2.54, 2.67], "Mo": [2.54, 2.94, 3.08]}, "guest_hirshfeld_moment_muB": 0.09, "guest_bader_charge_e": 1.33, "largest_move_of_a_sheet_atom_A": 0.62, "cell_moment_muB": {"r²SCAN+rVV10": 1.0, "HSE06+rVV10": 1.0, "rev-vdW-DF2": 1.0, "RPBE": 1.0}, "highest_filled_and_lowest_empty_level_from_the_upper_vacuum_eV": {"r²SCAN+rVV10": [-5.68, -5.16], "HSE06+rVV10": [-6.03, -5.06]}, "energy_of_bending_the_sheet_alone_eV": 0.96}, "path": {"about": "From above to below, in r²SCAN+rVV10, without the finer mesh. Energies count from the landing from above, and the images' include the smearing's entropy.", "steps": [{"minimum_eV": 0.0, "height_A": 0.31, "nearest_neighbours_A": {"S": [2.41, 2.41, 2.42, 2.6], "Mo": [2.69, 2.69, 3.27, 3.27]}}, {"hop": "climbed", "top_eV": 0.09, "images_height_A": [0.31, 0.25, 0.12, -0.09, -0.16], "images_eV": [0.0, 0.09, -0.02, -0.3, -0.36], "images_cell_moment_muB": [1.0, 1.0, 1.0, 1.0, 1.0]}, {"minimum_eV": -0.36, "height_A": -0.16, "nearest_neighbours_A": {"S": [2.36, 2.36, 2.39], "Mo": [3.01, 3.01, 3.14, 3.14, 3.2, 3.2]}}, {"hop": "climbed", "top_eV": 1.34, "images_height_A": [-0.16, -0.53, -0.89, -1.32, -1.47], "images_eV": [-0.36, 0.47, 0.89, 1.34, 1.28], "images_cell_moment_muB": [1.0, 1.0, 1.0, 1.0, 1.0]}, {"minimum_eV": 1.28, "height_A": -1.47, "nearest_neighbours_A": {"S": [2.36, 2.42, 2.54, 2.69], "Mo": [2.55, 2.91, 3.21]}}], "crosses_this_far_from_the_axis_A": 0.2}, "structures": {"about": "Cartesian positions in Å, from r²SCAN+rVV10, of the guest and of 24 of the sheet's atoms about its way.", "cell": [[14.276, 8.242, 0.0], [-14.276, 8.242, 0.0], [0.0, 0.0, 17.0]], "empty": ["Mo 4.71 -2.72 0.00", "Mo 3.17 0.05 -0.02", "S 4.70 -0.86 1.54", "S 4.72 -0.91 -1.57", "S -3.02 1.74 1.44", "S -3.20 1.85 -1.69", "S 1.18 -0.68 0.83", "Mo -1.60 2.76 -0.19", "S 0.07 1.60 -1.20", "S -1.56 4.50 1.46", "Mo 1.65 2.79 -0.08", "S 3.13 1.86 1.53", "S 3.20 1.80 -1.61", "S 1.57 4.56 1.51", "S 1.64 4.57 -1.62", "Mo 4.77 2.75 -0.03", "Mo -1.59 -2.82 -0.08", "S -0.04 -3.64 1.53", "S 0.04 -3.67 -1.61", "Mo 1.54 -2.77 -0.02", "S 3.09 -3.64 1.54", "S 3.15 -3.63 -1.57", "Mo -3.19 0.00 -0.19", "S -1.35 -0.86 -1.20"], "landing_from_above": ["Nb -0.61 0.36 0.27", "Mo 4.71 -2.72 0.06", "Mo 3.17 0.05 0.06", "S 4.72 -0.86 1.61", "S 4.69 -0.92 -1.51", "S -2.61 1.51 1.47", "S -3.21 1.85 -1.72", "S 1.32 -0.76 1.21", "Mo -1.56 2.82 -0.24", "S 0.05 1.74 -1.59", "S -1.55 4.52 1.42", "Mo 1.59 2.75 -0.08", "S 3.11 1.89 1.55", "S 3.16 1.78 -1.58", "S 1.53 4.55 1.49", "S 1.62 4.56 -1.63", "Mo 4.74 2.75 -0.02", "Mo -1.59 -2.75 -0.08", "S -0.08 -3.63 1.55", "S 0.04 -3.63 -1.58", "Mo 1.54 -2.77 0.06", "S 3.10 -3.66 1.61", "S 3.14 -3.61 -1.51", "Mo -3.23 -0.06 -0.24", "S -1.48 -0.91 -1.59"], "landing_from_below": ["Nb 1.21 -0.16 -1.35", "Mo 4.74 -2.73 0.04", "Mo 3.29 0.07 0.10", "S 4.80 -0.95 1.66", "S 4.76 -0.92 -1.50", "S -3.05 1.76 1.46", "S -3.23 1.86 -1.69", "S 1.22 -0.64 1.03", "Mo -1.65 2.77 -0.16", "S -0.01 1.85 -1.56", "S -1.55 4.51 1.47", "Mo 1.61 2.80 -0.16", "S 3.11 1.93 1.53", "S 3.13 1.70 -1.70", "S 1.56 4.54 1.46", "S 1.62 4.60 -1.68", "Mo 4.75 2.73 -0.07", "Mo -1.59 -2.86 -0.06", "S -0.04 -3.65 1.55", "S 0.01 -3.66 -1.64", "Mo 1.49 -2.75 -0.04", "S 3.09 -3.62 1.54", "S 3.14 -3.59 -1.56", "Mo -3.16 0.05 -0.17", "S -1.22 -0.84 -1.00"], "deepest_minimum": ["Nb -0.09 0.05 -0.17", "Mo 4.70 -2.72 0.04", "Mo 3.10 0.02 0.03", "S 4.69 -0.86 1.58", "S 4.67 -0.91 -1.52", "S -2.94 1.70 1.43", "S -3.18 1.84 -1.69", "S 1.40 -0.81 1.49", "Mo -1.53 2.70 -0.20", "S 0.07 1.81 -1.75", "S -1.54 4.46 1.44", "Mo 1.55 2.73 -0.11", "S 3.08 1.86 1.51", "S 3.16 1.79 -1.58", "S 1.54 4.52 1.48", "S 1.62 4.56 -1.64", "Mo 4.75 2.75 -0.02", "Mo -1.59 -2.71 -0.11", "S -0.06 -3.60 1.51", "S 0.03 -3.63 -1.58", "Mo 1.54 -2.69 0.03", "S 3.09 -3.64 1.58", "S 3.13 -3.59 -1.52", "Mo -3.10 -0.03 -0.20", "S -1.53 -0.96 -1.75"], "top_of_the_path": ["Nb 1.14 -0.06 -1.20", "Mo 4.74 -2.74 0.06", "Mo 3.30 0.07 0.14", "S 4.80 -0.96 1.70", "S 4.76 -0.92 -1.47", "S -3.03 1.75 1.45", "S -3.24 1.86 -1.70", "S 1.25 -0.67 1.11", "Mo -1.63 2.76 -0.20", "S -0.02 1.95 -1.70", "S -1.53 4.49 1.45", "Mo 1.61 2.81 -0.20", "S 3.10 1.94 1.54", "S 3.11 1.66 -1.71", "S 1.56 4.53 1.44", "S 1.62 4.62 -1.70", "Mo 4.74 2.73 -0.06", "Mo -1.59 -2.85 -0.08", "S -0.05 -3.64 1.54", "S 0.02 -3.65 -1.64", "Mo 1.51 -2.75 -0.04", "S 3.08 -3.63 1.55", "S 3.16 -3.59 -1.55", "Mo -3.18 0.04 -0.18", "S -1.28 -0.85 -1.11"]}, "run_times": ["relaxation with r²SCAN+rVV10 in our DFT code (3 atoms): 6 s on 8 vCPUs (AMD EPYC).", "starting structures, relaxed by the learned potential PET-MAD-S 1.6 (77 atoms): 66 s on 4 vCPUs (AMD EPYC).", "r²SCAN+rVV10 relaxations in our DFT code, with searches for lower electronic states, 33 runs (77 to 78 atoms): 94 to 833 s each on 16 vCPUs (AMD EPYC, Intel Xeon).", "a search for resting places and paths, by the learned potential PET-MAD-S 1.6 (78 atoms): 302 s on 8 vCPUs (AMD EPYC).", "r²SCAN+rVV10 climbing elastic band in our DFT code, with a search for lower electronic states at its top, 2 runs (78 atoms): 1,630 to 6,304 s each on 16 vCPUs (Intel Xeon).", "single points in our DFT code, with searches for lower electronic states, by r²SCAN+rVV10, rev-vdW-DF2, RPBE, 6 runs (1 to 78 atoms): 61 to 1,238 s each on 16 vCPUs (AMD EPYC, Intel Xeon).", "HSE06+rVV10 single point in our DFT code, started from r²SCAN+rVV10's, with searches for lower electronic states, 4 runs (78 atoms): 37 to 96 s each on one H100.", "single points in our DFT code, with searches for lower electronic states, by r²SCAN+rVV10 (77 atoms): 312 s on 16 vCPUs (Intel Xeon).", "HSE06+rVV10 single point in our DFT code, started from r²SCAN+rVV10's, with searches for lower electronic states, 2 runs (1 to 77 atoms): 25 to 110 s each on one H200.", "r²SCAN+rVV10 relaxation of the solid metal in our DFT code (1 atoms): 9 s on 8 vCPUs (AMD EPYC)."]}